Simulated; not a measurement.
{"formula": "FeGa2GeO6", "space_group": "C2/c", "property": "orbital make-up of the electronic states", "method": {"name": "r²SCAN+U (U = 2.5 eV on Fe), with Löwdin's projections of the states", "program": "our DFT code", "known_error": "In our tests on eleven compounds of Cr to Ni, VASP's U, which acts on other orbitals than our DFT code's, gave the d states 1 to 9 points more of the valence edge, in one made the lowest empty state another band's, and moved the d states' centre up by up to 0.4 eV and the anion's p down by up to 0.6 in the five where those were compared, while another choice of orbitals often changes a share by 10 to 60% of itself."}, "notes": ["Our DFT code projects the states on free atoms' orbitals, made orthogonal by Löwdin's method, and our own script averages over energy, so counts and shares are approximate.", "A shell's centre is the mean energy of the middle 80% of its filled states, over all its element's atoms, and its marks are the means around their 10% and 90% points. Its count includes its share of the bonds, so a formally empty shell has one too.", "What a shell has below the lowest energy that is counted, as in the 2s bands of N, O and F, is left out, so its count can be short.", "Energies are from the valence-band top, and states are counted down to −12 eV, or −17 for Ga 4s and Ge 4s. A shell may have gaps between its marks, so its centre is a mean and needn't be a level. Weight in a distant band can pull a mark far out, and the centre too.", "The U lowers the filled states of the shell that it acts on and raises the empty ones, so these figures depend on its size.", "The shares of the highest filled and the lowest empty state are means over any states that are degenerate with them. Those within 0.3 eV can differ, since a flatter band nearby can outweigh that state.", "The remaining notes are on the crystal's structure and ground state.", "In our tests on oxides, the gap in r²SCAN with a U missed measured ones by 0.5 eV on average, and was about as often too wide as too narrow.", "r²SCAN+U can choose the wrong magnetic order, or give one to a crystal that really has none."], "caution": "Some of these results are doubtful; see the notes after them.", "values": {"filled_shells": {"Fe 3d": {"electrons_per_atom": 6.2, "centre_eV": -3.34, "lower_mark_eV": -6.2, "upper_mark_eV": -0.4}, "Ga 4s": {"electrons_per_atom": 0.5, "centre_eV": -7.92, "lower_mark_eV": -9.7, "upper_mark_eV": -5.3}, "Ga 4p": {"electrons_per_atom": 0.8, "centre_eV": -5.76, "lower_mark_eV": -7.9, "upper_mark_eV": -3.8}, "Ge 4s": {"electrons_per_atom": 0.6, "centre_eV": -9.69, "lower_mark_eV": -11.2, "upper_mark_eV": -7.0}, "Ge 4p": {"electrons_per_atom": 0.9, "centre_eV": -6.68, "lower_mark_eV": -8.3, "upper_mark_eV": -4.6}, "O 2p": {"electrons_per_atom": 5.0, "centre_eV": -4.7, "lower_mark_eV": -7.9, "upper_mark_eV": -2.5}}, "shares_within_0.3_eV_of_the_valence_band_top_percent": {"Fe 3d": 92, "O 2p": 6, "the rest": 1}, "shares_within_0.3_eV_of_the_conduction_band_bottom_percent": {"Ga 4s": 33, "Ge 4s": 13, "O 2p": 9, "Ga 4p": 2, "Fe 3d": 1, "Ge 4p": 1, "the rest": 42}, "shares_of_the_highest_filled_state_percent": {"Fe 3d": 93, "O 2p": 6, "the rest": 1}, "shares_of_the_lowest_empty_state_percent": {"Ga 4s": 35, "Ge 4s": 14, "O 2p": 5, "Fe 3d": 1, "the rest": 45}}, "structure": {"cell": {"a": 9.364, "b": 8.899, "c": 5.169, "beta": 97.28}, "sites": [["Fe", "4e", 0, 0.0843, 0.25], ["Ga", "8f", 0.186, 0.4023, 0.2931], ["Ge", "4e", 0, 0.7315, 0.25], ["O", "8f", 0.1028, 0.2572, 0.0789], ["O", "8f", 0.1165, 0.1073, 0.6374], ["O", "8f", 0.129, 0.4151, 0.6289]], "relaxed_in": "r²SCAN+U (U = 2.5 eV on Fe)", "starting_structure": "a calculated one from the Alexandria database"}, "ground_state": {"method": "r²SCAN+U", "program": "our DFT code", "energy_above_hull_meV_per_atom": 30, "magnetic_order": "antiferromagnetic", "kind_of_order_is_decided_in_this_method": false}, "notes_on_the_results": {"notes": ["The rest of the states lies in shells that aren't named, such as most elements' outer s, or in no orbital, as between the atoms. At the conduction-band bottom it is so large that the named shells are a poor description. Most metals' empty p shells aren't projected on, so their neighbours' counts and shares take in part of that weight.", "The remaining notes are on the crystal's structure and ground state.", "The magnetic order is undecided, since the lowest states are too close to rank with confidence.", "The gap depends on the order: in r²SCAN+U and on the same k-points, another state, with a net moment of 4.0 μB per formula unit, has a gap that is 0.05 eV narrower.", "The electrons with a U may settle in several states, and this is the lowest that a search found in this cell."]}, "run_times": {"this_property": ["Our DFT code, r²SCAN+U single point with density of states (40 atoms, 96 k-points, 462-point k-mesh for the density of states, spin-polarised): 3.2 min on 16 vCPUs (AMD EPYC)."]}}